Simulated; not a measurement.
{"formula": "AuRhTe2", "space_group": "R-3m", "property": "Bader charges", "method": {"name": "r²SCAN+rVV10, with Bader's analysis of the density", "program": "our DFT code", "known_error": "In our tests on over 100 crystals, our DFT code's and VASP's mean charges of an element differed by 0.01 e in the median, and by about 0.3 e at most, in perchlorates, where our DFT code's match a calculation with all the electrons."}, "notes": ["A Bader charge is not an oxidation state: in a salt it's usually smaller, and in an alloy it also counts how the atoms share the space.", "Our own script averages the atoms' charges, and gives any maximum of the density on a bond between two like atoms of a non-metal or metalloid to those atoms.", "Electrons between the atoms, as in an electride, count as an atom's unless the density has a maximum there.", "The values leave out spin–orbit coupling."], "values": {"mean_charges_e": {"Au": -0.18, "Rh": -0.12, "Te": 0.15}, "mean_basin_volumes_Å3": {"Au": 33.7, "Rh": 17.6, "Te": 27.4}}, "structure": {"cell": {"a": 3.962, "c": 23.414}, "sites": [["Au", "3a", 0, 0, 0], ["Rh", "3b", 0, 0, 0.5], ["Te", "6c", 0, 0, 0.11]], "relaxed_in": "r²SCAN+rVV10", "starting_structure": "a calculated one from the Alexandria database"}, "ground_state": {"method": "r²SCAN+rVV10", "program": "our DFT code", "energy_above_hull_meV_per_atom": 136, "magnetic_order": "none"}, "notes_on_the_results": {"notes": ["The remaining notes are on the crystal's structure and ground state.", "Spin–orbit coupling takes the ground state's density of states at the Fermi level from 0.15 to 0.19 per eV per atom."]}, "run_times": {"this_property": ["Our DFT code, r²SCAN+rVV10 single point with Bader charges (4 atoms, 2,646 k-points): 13 s on 16 vCPUs (AMD EPYC)."]}}